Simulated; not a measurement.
{"formula": "PbV2O6", "space_group": "C2/m", "property": "lattice thermal conductivity", "of": {"temperature_K": 300}, "method": {"name": "the phonons' Boltzmann equation with three-phonon, four-phonon and isotope scattering, and wave-like tunnelling between branches, on forces from r²SCAN+rVV10", "program": "The DFT code, phono3py 4.13 and FourPhonon 1.3, with our own scripts for the force constants", "known_error": "In our test of r²SCAN+rVV10 near 300 K on 14 crystals of layers or chains, and none of molecules, it was typically a factor of 1.4 from the measured value, and mostly too high."}, "notes": ["The crystal is taken as perfectly ordered, and any mixing of its elements on one kind of site, as in a solid solution, would usually lower the conductivity, and greatly if their masses differ widely.", "The conductivity is a mean over directions, for the perfect lattice as it is at 0 K, whether or not that survives to this temperature.", "The force constants were fitted to the forces in 78 randomly displaced supercells, with Born charges found by perturbation theory with r²SCAN.", "The strongest bonds set the cubic forces' share, which says little of a loosely held atom.", "The carriers' medians are weighted by the heat that each mode carries, and that of the free path needn't be the product of the other two. These medians follow whichever modes still carry the heat, so more scattering can raise them.", "Branches are counted from the lowest at each wavevector.", "The phonons' mesh has 390 wavevectors, and a listed mode's share of the heat is that of all its equivalent wavevectors together. The modes nearest Γ also stand for the longer waves that the mesh misses, so their shares, and those of the lowest frequencies, depend on the mesh. The four-phonon rates are sampled at random, so the lifetime and share of a mode that is scattered mostly that way can be far off.", "Tunnelling between branches is in the conductivity, and is left out of the shares of the heat and of the medians.", "An element's sites are numbered in the order in which the structure lists them.", "Wavevectors q are in the reciprocal axes of the conventional cell.", "The vibrations are calculated without spin–orbit coupling, which can shift them with such heavy atoms.", "The remaining notes are on the crystal's structure and ground state.", "In our tests on thirteen oxides of pentavalent V, the gap in r²SCAN was from 13% narrower than the measured one to 30% wider, and more often wider."], "caution": "Some of these results are doubtful; see the notes after them.", "structure": {"cell": {"a": 15.473, "b": 3.656, "c": 9.349, "beta": 111.14}, "sites": [["Pb", "4i", 0.1243, 0, 0.2201], ["V", "4i", 0.1645, 0, 0.6324], ["V", "4i", 0.395, 0, 0.1535], ["O", "4i", 0.0934, 0, 0.4549], ["O", "4i", 0.11, 0, 0.7928], ["O", "4i", 0.2735, 0, 0.6345], ["O", "4i", 0.3332, 0, 0.3057], ["O", "4i", 0.3325, 0, 0.9711], ["O", "4i", 0.4934, 0, 0.83]], "relaxed_in": "r²SCAN+rVV10", "starting_structure": "a calculated one from the Materials Project"}, "values": {"conductivity_W_per_m_K": 2.3, "conductivity_by_axis_W_per_m_K": {"a": null, "b": 4.0, "c": null}, "principal_conductivities_W_per_m_K": [null, null, 4.0], "isotopically_pure_conductivity_W_per_m_K": 2.3, "conductivity_in_100_nm_grains_W_per_m_K": 2.0, "frequency_below_which_heat_is_carried_in_100_nm_grains_cm-1": {"50%": 105, "90%": 591}, "percent_of_heat_by_the_lowest_three_branches_in_100_nm_grains": 36, "lattice_thermal_diffusivity_mm2_per_s": 1.0, "isochoric_heat_capacity_MJ_per_m3_K": 2.26, "heat_carriers": {"median_free_path_nm": 4.6, "median_speed_km_per_s": 2.2, "median_lifetime_ps": 3.4, "percent_of_heat_capacity_that_carries_half_the_heat": 3.4}, "frequency_below_which_heat_is_carried_cm-1": {"50%": 60, "90%": 561}, "percent_of_heat_by_frequency_cm-1": {"0 to 100": 57, "100 to 200": 10, "200 to 300": 6, "300 to 400": 13, "400 to 500": 1, "500 to 600": 5, "600 to 700": 4, "over 700": 5}, "percent_of_heat_by_branch": {"1": 18, "2": 17, "3": 9, "4": 2, "5": 4, "6": 4, "7 to 54": 45}, "modes_that_carry_the_most_heat": [{"branch": 3, "at": "q = (0, 0, 1/5)", "equivalent_wavevectors": 2, "frequency_cm-1": 31, "speed_km_per_s": 3.6, "lifetime_ps": 18, "percent_of_heat": 2.1}, {"branch": 3, "at": "q = (1/3, 0, 0)", "equivalent_wavevectors": 2, "frequency_cm-1": 25, "speed_km_per_s": 3.1, "lifetime_ps": 25, "percent_of_heat": 2.0}, {"branch": 2, "at": "q = (1/3, 1/13, 0)", "equivalent_wavevectors": 4, "frequency_cm-1": 24, "speed_km_per_s": 2.6, "lifetime_ps": 21, "percent_of_heat": 2.0}, {"branch": 2, "at": "q = (0, 1/13, 0)", "equivalent_wavevectors": 2, "frequency_cm-1": 25, "speed_km_per_s": 3.3, "lifetime_ps": 21, "percent_of_heat": 1.9}, {"branch": 1, "at": "q = (1/3, 0, 0)", "equivalent_wavevectors": 2, "frequency_cm-1": 13, "speed_km_per_s": 1.8, "lifetime_ps": 63, "percent_of_heat": 1.7}, {"branch": 3, "at": "q = (1/3, 0, −1/5)", "equivalent_wavevectors": 2, "frequency_cm-1": 36, "speed_km_per_s": 3.9, "lifetime_ps": 12, "percent_of_heat": 1.6}, {"branch": 1, "at": "q = (0, 1/13, 1/5)", "equivalent_wavevectors": 4, "frequency_cm-1": 24, "speed_km_per_s": 2.4, "lifetime_ps": 19, "percent_of_heat": 1.6}, {"branch": 1, "at": "q = (1/3, 0, −1/5)", "equivalent_wavevectors": 2, "frequency_cm-1": 18, "speed_km_per_s": 2.4, "lifetime_ps": 30, "percent_of_heat": 1.5}], "heat_capacity_weighted_anharmonic_linewidth_percent_of_frequency": 4.1, "cubic_forces_at_classical_thermal_displacements_percent_of_harmonic": 15, "four_phonon_percent_of_heat_carrying_phonons_scattering": 15, "tunnelling_percent_of_conductivity": 18}, "ground_state": {"method": "r²SCAN+rVV10", "program": "dft", "energy_above_hull_meV_per_atom": 12, "magnetic_order": "none"}, "notes_on_the_results": {"notes": ["The direction of the lowest principal value lies 29° from the normal to a and b.", "The lowest value by direction isn't settled, since much of it is tunnelling between modes, which this method overestimates across weakly bound layers or chains. So only the highest counts as a value.", "The conductivity would be 17% higher without four-phonon scattering, and 1% lower in the relaxation-time approximation.", "Our own correction for the longest sound waves, which phono3py's mesh samples poorly, gives 10% of the conductivity.", "The grains' walls are taken to scatter every phonon. The conductivity in grains includes 0.41 W/(m K) of tunnelling, which was calculated again with the walls' scattering added to the modes' widths.", "Tunnelling isn't calculated again for the mean values without four-phonon scattering and with one isotope of each element, but is held at 0.40 W/(m K).", "By the fitted force constants, the lowest optical mode at Γ is 36 cm⁻¹, with 62% of its kinetic energy on Pb, 20% on V (10% on V1) and 18% on O; and the lowest mode of the waves that double the cell, at q = (0, 0, 1/2), is 24 cm⁻¹, moving the atoms mostly along a, with 49% of its kinetic energy on Pb, 27% on V (17% on V1 and 10% on V2) and 24% on O. Under 40 cm⁻¹ the fit can be off by tens of cm⁻¹, and can hide a weak instability. A mode can be low because its atoms are heavy, so these shares needn't show which atom is held most loosely.", "At 300 K its phonons are strongly damped. Heat then also shifts their frequencies, which is left out, and can change the value by a third or more.", "A separate calculation of its harmonic spectrum, by frozen waves, found no imaginary mode at its own wavevectors.", "The remaining notes are on the crystal's structure and ground state.", "The crystal lies 12 meV per atom above another structure of this formula, one built by analogy with a form of PbNb₂O₆, in space group R-3."]}, "run_times": {"this_property": ["Drawing of randomly displaced supercells: 3 s on 4 vCPUs (AMD EPYC).", "r²SCAN+rVV10 single point, 82 runs: from 7 s (72 atoms, 4 k-points) to 24 s (90 atoms, 8 k-points) on 16 vCPUs (AMD EPYC), summing to 17 min.", "r²SCAN DFPT permittivity and Born charges with their ground state (18 atoms, 60 k-points, further k-points of its own for the field's response): 15 s on 16 vCPUs (AMD EPYC).", "phono3py and FourPhonon, phonon Boltzmann transport with three-phonon scattering and randomly sampled four-phonon processes, after a fit of force constants to given forces (18 atoms, 390 three-phonon q-points): 5.5 min on 16 vCPUs (AMD EPYC).", "Together these used 6.1 vCPU-hours."]}}